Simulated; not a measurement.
{"formula": "Li14P2O3N6", "space_group": "P-3", "property": "Seebeck coefficient against doping and temperature", "of": {"carriers": "holes"}, "method": {"name": "Boltzmann equation at a constant relaxation time, on HSE06's bands with spin–orbit coupling, as our own script fitted them to its levels and r²SCAN's", "program": "The DFT code and BoltzTraP2 26.3.1", "known_error": "In our only tests with gaps over 1 eV in r²SCAN, on three oxides and TiCoSb, whose gaps reach 2.2 eV, it fell short of all 14 measured coefficients, typically by a third."}, "notes": ["BoltzTraP2 interpolated the bands from 194 k-points that symmetry leaves distinct, and misses further points near the edges by about 1 meV.", "Each mass is that of one parabolic band with as many holes and the same conductivity or Seebeck coefficient.", "While one sign of carrier conducts, the coefficient depends on how the relaxation time changes with energy, and not on its length. The second set of values has scattering in proportion to the density of states, which in doped crystals missed measurements by more, nearly always falling short, and sometimes had the wrong sign.", "Doping only moves the Fermi level in the static crystal's bands, which is crude at 10²¹ per cm³. Phonon drag and polarons are left out, and whether the crystal can be so doped or so heated isn't calculated.", "The remaining notes are on the crystal's structure and ground state.", "The gap in r²SCAN is typically 20 to 30% too narrow, by our tests."], "caution": "Some of these results are doubtful; see the notes after them.", "values": {"net_doping_per_cm3": [1e+18, 1e+19, 1e+20, 1e+21], "seebeck_coefficient_microvolt_per_K": {"300 K": [787, 588, 390, 195], "600 K": [833, 635, 436, 236], "900 K": [848, 650, 451, 250]}, "seebeck_coefficient_with_scattering_by_density_of_states_microvolt_per_K": {"300 K": [771, 573, 377, 195], "600 K": [858, 660, 462, 266], "900 K": [880, 682, 483, 283]}, "seebeck_coefficient_by_axis_microvolt_per_K": {"a": {"300 K": [788, 589, 391, 195], "600 K": [834, 635, 436, 236], "900 K": [849, 650, 452, 250]}, "c": {"300 K": [726, 528, 331, 141], "600 K": [777, 578, 380, 179], "900 K": [804, 606, 407, 207]}}, "conductivity_over_relaxation_time_1e18_per_ohm_m_s": {"300 K": [0.0093, 0.093, 0.93, 9.1], "600 K": [0.0085, 0.085, 0.85, 8.4], "900 K": [0.0078, 0.078, 0.78, 7.7]}, "conductivity_over_relaxation_time_by_axis_1e18_per_ohm_m_s": {"a": {"300 K": [0.014, 0.14, 1.4, 14], "600 K": [0.013, 0.13, 1.3, 12], "900 K": [0.012, 0.12, 1.2, 11]}, "c": {"300 K": [0.00042, 0.0042, 0.041, 0.33], "600 K": [0.00024, 0.0024, 0.024, 0.21], "900 K": [0.00017, 0.0017, 0.017, 0.16]}}, "fermi_level_below_the_valence_band_top_eV": {"300 K": [-0.18, -0.12, -0.06, 0.01], "600 K": [-0.4, -0.28, -0.16, -0.03], "900 K": [-0.63, -0.45, -0.27, -0.08]}, "conductivity_mass_in_electron_masses": {"300 K": [3.0, 3.0, 3.0, 3.1], "600 K": [3.3, 3.3, 3.3, 3.4], "900 K": [3.6, 3.6, 3.6, 3.7]}, "seebeck_mass_in_electron_masses": {"300 K": [9.7, 9.7, 9.6, 9.2], "600 K": [6.9, 6.9, 6.9, 6.5], "900 K": [5.2, 5.2, 5.2, 4.9]}, "highest_power_factor_over_relaxation_time_1e10_W_per_m_K2_s": {"300 K": 35, "600 K": 47, "900 K": 48}, "doping_at_that_power_factor_per_cm3": {"300 K": 1e+21, "600 K": 1e+21, "900 K": 1e+21}, "seebeck_coefficient_at_that_power_factor_microvolt_per_K": {"300 K": 195, "600 K": 236, "900 K": 250}, "gap_of_these_bands_eV": 5.19}, "structure": {"cell": {"a": 5.633, "c": 7.966}, "sites": [["Li", "2c", 0, 0, 0.2503], ["Li", "6g", 0.0452, 0.3526, 0.0893], ["Li", "6g", 0.0809, 0.7035, 0.4087], ["P", "2d", "1/3", "2/3", 0.7274], ["O", "1a", 0, 0, 0], ["O", "2d", "1/3", "2/3", 0.9472], ["N", "6g", 0.0698, 0.694, 0.6748]], "relaxed_in": "r²SCAN", "starting_structure": "a calculated one from the Materials Project"}, "ground_state": {"method": "r²SCAN", "program": "dft", "energy_above_hull_meV_per_atom": 0, "magnetic_order": "none"}, "notes_on_the_results": {"notes": ["The bands are r²SCAN's, corrected by a fit to HSE06's own levels at 42 k-points. Near the edges the fit misses a point that is left out of it by about 1 meV, on average.", "The bands have a gap of 5.19 eV, against a gap of 4.40 eV in r²SCAN with spin–orbit coupling.", "Within 0.3 eV of their top, the valence bands have maxima at a point near k = (0.67, −0.33, 0.46) (2 valleys, shared by 2 bands). Here k is in the reciprocal axes of the conventional cell. Valleys with a barrier of under 15 meV between them count as one.", "The values without an axis are for grains of all orientations side by side. It can conduct under 5% as well along c as it does at best, so the coefficient there is of little use.", "The highest power factor is sought among the dopings of 10¹⁷ to 10²¹ per cm³ that give the coefficient the carriers' own sign, and leave the Fermi level within 0.5 eV of the gap. At 300, 600 and 900 K it is still rising at one of those limits."]}, "run_times": {"this_property": ["r²SCAN+SOC single point with band energies, 7 runs (25 atoms, 48 k-points): from 5 s (bands at 3 k-points) to 24 s (bands at 93 k-points) on 16 vCPUs (AMD EPYC), summing to 90 s.", "Gaussian-process model of a hybrid's correction to the bands, 3 runs: 1 to 2 s each on 4 vCPUs (AMD EPYC), summing to 5 s.", "HSE06+SOC single point with band energies, 2 runs (25 atoms, 18 k-points, light settings): 2.5 min (bands at 20 k-points) and 2.8 min (bands at 16 k-points) on 16 vCPUs (AMD EPYC).", "BoltzTraP2, band interpolation and Boltzmann transport (25 atoms, 11 bands, 194 irreducible k-points): 7 s on 4 vCPUs (AMD EPYC).", "BoltzTraP2, band interpolation and search for valleys (25 atoms, 11 bands, 194 irreducible k-points): 3 s on 4 vCPUs (AMD EPYC).", "Together these used 1.8 vCPU-hours."]}}